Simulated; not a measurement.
{"formula": "Zn3TeS2", "space_group": "Cc", "property": "doping limits", "method": {"name": "r²SCAN supercells of the charged native defects, at one k-point, corrected for their size, and set against HSE06's band edges", "program": "VASP 6.6.1, with our DFT code for the band edges and the permittivity, and pydefect 0.10.1 for the correction", "known_error": "Where two crystals' limits differed by 0.75 eV or more, the one with the lower value had reached the higher measured carrier density in 26 of 26 p-type pairs, mostly against three oxides, and 36 of 47 n-type ones, and in wide gaps the limits can be too hopeful by 0.7 eV or more."}, "notes": ["The limits are from vacancies of Zn, Te and S; interstitial Zn, Te and S; the antisites S on Zn, Te on Zn, Zn on S and Zn on Te. Net charges are in brackets, with any spin. With its electrons paired, each is taken at its usual charges, or, if it has none, at growing charges of both signs, up to one that is too great for it, and beyond 4 only as far as its ions' full charges lead. Unpaired electrons are tried where one of those states has a level for them. A listed state needn't be the defect's stable one anywhere in the gap, and at a high charge may include carriers that the host traps beside it. The supercell has 48 atoms, and its images lie 10.5 Å apart. There, at one mean-value k-point, away from Γ, VASP relaxed 72 defect structures with PBEsol, and then, with r²SCAN, each defect's best at each charge that it held. A relaxation stops, often at its first step in the second functional, once it is predicted to gain under 4 meV more in the first or 8 meV in the second, and that gain is counted. One that runs out of steps may have up to 50 meV left. The size correction (after Kumagai and Oba) uses a static permittivity of 9.6 to 9.7 by axis.", "A limit is the Fermi level at which the first of these native defects costs nothing, and says nothing of whether a dopant dissolves or is shallow.", "The remaining notes are on the crystal's structure and ground state.", "The gap in r²SCAN is typically 20 to 30% too narrow, by our tests."], "caution": "Some of these results are doubtful; see the notes after them.", "structure": {"cell": {"a": 6.892, "b": 11.947, "c": 6.883, "beta": 109.35}, "sites": [["Zn", "4a", 0, 0.0813, 0], ["Zn", "4a", 0.0364, 0.2355, 0.5024], ["Zn", "4a", 0.0448, 0.3992, 0.0326], ["Te", "4a", 0.4021, 0.0859, 0.1348], ["S", "4a", 0.4005, 0.2568, 0.6369], ["S", "4a", 0.4021, 0.4171, 0.1359]], "relaxed_in": "r²SCAN", "starting_structure": "a calculated one from the Alexandria database"}, "values": {"host_band_gap_eV": 2.58, "p_type_limit_above_valence_band_eV": -0.31, "n_type_limit_below_conduction_band_eV": 0.19, "growth_for_these_limits": "the best for each doping"}, "ground_state": {"method": "r²SCAN", "program": "our DFT code", "energy_above_hull_meV_per_atom": 42, "magnetic_order": "none"}, "notes_on_the_results": {"notes": ["Aligned by the mean electrostatic potential, HSE06's valence-band top lies 0.33 eV below r²SCAN's, and its conduction-band bottom 0.20 eV above r²SCAN's, whose gap is 2.05 eV with the supercell's settings. These values leave out spin–orbit coupling, which narrows the ground state's gap by 0.10 eV. The chemical potentials are bounded by the crystal's competing phases, calculated in our DFT code with r²SCAN at 0 K. Any lower form of its own formula is ignored. These energies put the crystal 42 meV per atom above its competing phases of other formulas, so it is taken as level with them, which narrows the chemical potentials' range or fixes them.", "p-type limit: −0.31 eV, counted from the valence-band top into the gap, and so inside the band. Only with the Fermi level there would interstitial Zn (2+) cost nothing. In a gap this wide, the error in that edge leaves it open whether p-type doping is hindered. This is with chemical potentials, counted from the elements at 0 K, of −1.14 eV for Zn, 0.00 eV for Te and −0.83 eV for S, in equilibrium with elemental Te, solid ZnS from the Materials Project and solid ZnTe from the Materials Project.", "In that growth, with the Fermi level at the valence-band top, the formation energies, in the order in which the donors would pin it, are 0.62 eV for interstitial Zn (2+), 0.77 eV for the Te vacancy (2+), 0.81 eV for the S vacancy (2+), 1.02 eV for Te on Zn (2+), 3.01 eV for Zn on S (4+), 2.87 eV for Zn on S (3+, spin 1/2), 2.54 eV for Zn on S (2+), 2.61 eV for Zn on Te (2+), 2.76 eV for S on Zn (2+), 1.50 eV for Te on Zn (+, spin 1/2), 2.41 eV for interstitial Zn (+, spin 1/2), 2.71 eV for S on Zn (+, spin 1/2), 3.55 eV for Zn on Te (+, spin 1/2) and 3.66 eV for Zn on S (+, spin 1/2). Where a defect costs more at a greater charge, by these energies it never takes that charge with the Fermi level in the gap. Interstitial Zn (2+) has 2 S at 2.37 Å, 2 Te at 2.59 to 2.63 Å and 1 Zn at 2.81 Å.", "n-type limit: 0.19 eV, counted from the conduction-band bottom into the gap. With the Fermi level there, the Zn vacancy (2−) costs nothing. This is with chemical potentials, counted from the elements at 0 K, of 0.00 eV for Zn, −1.14 eV for Te and −1.96 eV for S, in equilibrium with elemental Zn, solid ZnS from the Materials Project and solid ZnTe from the Materials Project.", "In that growth, with the Fermi level at the conduction-band bottom, the formation energies, in the order in which the acceptors would pin it, are −0.37 eV for the Zn vacancy (2−), 0.79 eV for the S vacancy (2−), 1.54 eV for the S vacancy (3−, spin 1/2), 1.15 eV for the Te vacancy (2−), 1.87 eV for the Te vacancy (3−, spin 1/2), 1.65 eV for Zn on Te (2−), 2.59 eV for Zn on Te (3−, spin 1/2), 1.76 eV for Zn on S (2−), 3.61 eV for Zn on S (4−), 2.73 eV for Zn on S (3−, spin 1/2), 4.04 eV for Zn on Te (4−), 2.99 eV for interstitial S (2−), 1.55 eV for the S vacancy (−, spin 1/2), 1.75 eV for Zn on Te (−, spin 1/2), 1.80 eV for Zn on S (−, spin 1/2), 1.97 eV for the Te vacancy (−, spin 1/2), 4.49 eV for interstitial Te (2−), 3.89 eV for interstitial S (−, spin 1/2) and 4.29 eV for interstitial Te (−, spin 1/2). Where a defect costs more at a greater charge, by these energies it never takes that charge with the Fermi level in the gap. Around the Zn vacancy (2−), its 3 nearest S (at first 2.37 Å away) move about 0.05 Å outwards, and its nearest Te (at first 2.61 Å away) moves about 0.3 Å inwards.", "HSE06 often falls short in a gap this wide. DD-RSH-CAM, a hybrid whose exact exchange follows the crystal's screening in r²SCAN, puts the band edges 3.1 eV apart, by our DFT code and without spin–orbit coupling. With its edges in place of HSE06's, the same defects would give a p-type limit of −0.06 eV and an n-type limit of 0.44 eV. In our tests on four oxides and nitrides, published n-type limits lay within about 0.2 eV of DD-RSH-CAM's, and three p-type ones between the two hybrids'.", "S on Zn (4+), S on Zn (3+), Te on Zn (4+), Te on Zn (3+), Zn on Te (4+) and Zn on Te (3+) are left out, since each doesn't hold that charge here, and takes electrons from the valence band or from distant atoms. Whether a defect holds a charge was tested only in PBEsol or r²SCAN, so a state that is left out might be held with the Fermi level between r²SCAN's band edge and HSE06's. The p-type limit lies beyond r²SCAN's own band edge, so such a state could pin the Fermi level sooner."]}, "run_times": {"this_property": ["Our DFT code, r²SCAN single point (12 atoms, 36 k-points): 11 s on 4 vCPUs (Intel Xeon 6975P-C).", "Our DFT code, HSE06 single point (12 atoms, 36 k-points): 83 s on 16 vCPUs (Intel Xeon).", "Our DFT code, r²SCAN single point with band energies (12 atoms, 80 k-points, bands at 4 k-points): 13 s on 4 vCPUs (Intel Xeon 6975P-C).", "Our DFT code, r²SCAN DFPT Γ-point phonons, permittivity and Born charges with their ground state (12 atoms, 4×4×4 k-mesh, further k-points of its own for the field's response): 1.8 min on 16 vCPUs (AMD EPYC).", "pydefect, finite-size charge corrections, 105 runs: 1 to 3 s each on 4 vCPUs, summing to 3.8 min.", "Our DFT code, r²SCAN DFPT permittivity and Born charges with their ground state (12 atoms, 4×4×4 k-mesh, further k-points of its own for the field's response): 1.8 min on 16 vCPUs (AMD EPYC).", "Our DFT code, RPA@r²SCAN dielectric matrix at one q-point with its ground state (12 atoms, 3 k-points, 1,115 empty bands, 150 eV screening cutoff): 22 s on 16 vCPUs (AMD EPYC).", "Our DFT code, DD-RSH-CAM single point (12 atoms, 36 k-points): 52 s on 16 vCPUs (AMD EPYC).", "Its runs, timed or not, include those on the perfect crystal, and any on an element, but not those behind its hull of competing phases."]}}